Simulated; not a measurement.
{"formula": "Bi2ZnB2O7", "space_group": "Pba2", "property": "the elastic constants, and the bulk, shear and Young's moduli", "method": {"name": "small strains, starting from the crystal as relaxed in rVV10", "program": "VASP 6.6.1", "run_in": "rVV10", "as_run": ["VASP strained the relaxed crystal, in rVV10."], "in_general": "The cell is strained slightly along each independent direction, its atoms are relaxed, and the elastic constants are read from the stresses, in the ground state's own method and magnetic order. The moduli are Hill's means for a dense polycrystal at 0 K. They say how a perfect crystal gives at first, and nothing of when it yields or breaks. Our DFT code, VASP or ABINIT gives the forces and stresses, and our own scripts fit the constants to them. Outside our DFT code they also relax the atoms, and they correct VASP's stress for its cutoff."}, "notes": ["VASP strained the relaxed crystal, in rVV10."], "structure": {"cell": {"a": 10.951, "b": 11.062, "c": 4.966}, "sites": [["Bi", "4c", 0.0132, 0.1853, 0], ["Bi", "4c", 0.1786, 0.5277, -0.0026], ["Zn", "4c", 0.241, 0.2571, 0.5108], ["B", "4c", 0.0138, 0.6273, 0.4551], ["B", "4c", 0.1154, 0.9771, 0.5008], ["O", "2a", 0, 0, 0.6251], ["O", "2b", 0, 0.5, 0.3602], ["O", "4c", 0.019, 0.6389, 0.7496], ["O", "4c", 0.0877, 0.2989, 0.3307], ["O", "4c", 0.1285, 0.6737, 0.3125], ["O", "4c", 0.1339, 0.0148, 0.2433], ["O", "4c", 0.1955, 0.9132, 0.6551], ["O", "4c", 0.2001, 0.1722, 0.8439]], "relaxed_in": "rVV10", "starting_structure": "a measured one from the Crystallography Open Database"}, "values": {"bulk_modulus_in_GPa": 102, "shear_modulus_in_GPa": 45, "Young's_modulus_in_GPa": 118}, "notes_on_the_results": {"notes": ["Elastic constants in GPa (atoms relaxed under strains of about 1%, x along a and y in the plane of a and b): C₁₁ = 168, C₁₂ = 69.4, C₁₃ = 70.5, C₂₂ = 132, C₂₃ = 87.6, C₃₃ = 169, C₄₄ = 54.8, C₅₅ = 51.5, C₆₆ = 44.4.", "A polycrystal, by Hill's mean: bulk modulus 102 GPa, shear modulus 45.1 GPa, Young's modulus 118 GPa, Poisson's ratio 0.31."]}, "run_times": {"this_calculation": ["The learned potential PET-OMat, finite-difference Hessian to precondition DFT's relaxation, 7 runs (48 atoms): 16 to 38 s each on 4 vCPUs (AMD EPYC), summing to 4.0 min.", "VASP, rVV10 relaxation in a fixed cell for the elastic constants, 7 runs (48 atoms, 32 k-points): from 15 min (2 steps) to 50 min (6 steps) on 32 vCPUs, summing to 4.0 h.", "Together these used 127 vCPU-hours."]}}